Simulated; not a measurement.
{"subject": "Diffusion of F along the coincidence interface of Cu(111) with Ta-terminated trigonal Ta2N(0001)", "series": ["Solutes and the host's own atoms diffusing along the coincidence interface of Cu(111) with Ta-terminated trigonal Ta2N(0001), in which the moving element changes", "Diffusion of F along interfaces of Cu (fcc), in which the liner or cap changes"], "method": "Plane-wave PAW r²SCAN, at a cutoff of 570 eV, with no spin–orbit coupling, zero-point energy, tunnelling or entropy. The periodic cell has 435 sites and one defect, 15.8 Å from its images. Its size is fixed, as are the atoms at its second interface, 14.7 Å away through the Cu and 9.8 Å on the other side. The perfect crystal's cell has 108 sites, and meshes that are about as dense. A learned potential proposed the defect's forms and the hops between them, some of several atoms at once, from 4.5 Å into the Cu, where heights are negative, to 1.0 Å beyond the interface. The guest wasn't tried on the sites of the Ta2N or inside that, where it may lie lower. An optimiser of ours then relaxed on r²SCAN's forces the forms that might be lowest, and the forms and saddles of the lowest routes, aiming at 0.03 eV/Å, on 2 k-points and with a Gaussian smearing of 0.25 eV. Those runs had no spin. It passed by those of the host's hops that the potential, corrected by the case's DFT results, put about 0.3 eV or more under their route's top. For some lesser hop it found only a path that stays under the route's top, and no saddle. Hops in which atoms pass from site to site in a ring round the cell were left out. Each relaxed hop was traced from end to end, in steps that move no atom by more than about 1 Å, so a short one may have no points but its ends and its top. No frequencies were calculated. Each energy is a single point on 12 k-points, with a search for lower electronic states, extrapolated from a smearing of 0.15 eV. There the program solves a few k-points and interpolates to the rest, and the search's trials take a coarser mesh. The other methods are such single points on r²SCAN's deciding structures, on 12 k-points, scaled to their own volume of Cu: PBEsol (510 eV, lengths × 0.9964) and RPBE (510 eV, lengths × 1.0269). Lengths, charges and moments are r²SCAN's. A route is a chain of hops that carries F on without end, at least partly along the named direction, and its migration barrier is its highest point over that defect's lowest form. A guest and its vacancy or extra atom travel together, within about half the cell's width, so routes on which they part are left out. Each activation energy counts from the lowest state in its own cell, so where the interface binds the mover it can have a higher one than the crystal and still carry more. An activation energy adds the cost of forming that defect from the lowest state of F in the same cell, with the host's atoms taken from or given to the perfect crystal.", "known_errors": "In random cases without a gap, a second search, twice as hard and on another potential, changed the easiest direction's value by 0.03 eV on average (2% of the mean value), and by over 0.1 eV in 4 of 32, and the other direction's by 0.02 eV on average (1% of the mean value), and by over 0.1 eV in 3 of 32. In tests, mostly of metals' grain boundaries, a new search in a cell of about twice the area changed the easiest direction's value by 0.15 eV on average (8% of the mean value), and by over 0.1 eV in 7 of 12, and the other direction's by 0.13 eV on average (6% of the mean value), and by over 0.1 eV in 3 of 11. One ordered boundary or interface at 0 K isn't a real one, which is more disordered and has many routes.", "lab_check": "This sort missed its lab check, of activation energies along wires' interfaces. Differences between liners or caps were off by 0.39 eV, or 128% of their measured size. Real liners and caps are often amorphous, and ours are crystals.", "clean_interface": {"method": "r²SCAN", "surface_cells_of_wire_and_partner": [13, 9], "angle_between_their_shortest_lattice_vectors_deg": 13.9, "wire_strain_percent": 0, "partner_principal_strains_percent": [-1.2, -1.2], "wire_thickness_A": 14.7, "partner_thickness_A": 9.8, "wire_atoms_in_a_full_layer": 13, "wire_atoms_added_at_the_interface": 0, "wires_outer_layers": [{"atoms": 13, "spacing_from_the_partners_first_layer_A": 2.23}], "pairs_across_the_interface": {"Cu-N": {"shortest_A": 3.5}, "Cu-Ta": {"shortest_A": 2.48, "within_3.62_A": {"pairs_per_nm2": 51.4, "mean_A": 2.85}}}, "work_of_separation_J_m2": 3.96, "work_of_parting_one_layer_within_the_wire_J_m2": 2.92, "found_by": "learned potentials' searches over translations and the number of the wire's atoms, with the lowest forms relaxed in r²SCAN. The orientation and termination were chosen, and the interface was kept sharp."}, "doubts": ["This cell has three times the area of our usual one for this interface, in which a defect can join its own image, so other movers' values in that one aren't strictly comparable."], "in_the_perfect_crystal": [{"defect": "F on a site", "searched": {"PET-MAD": {"starts": 5, "forms": 1}, "r²SCAN": {"forms": 1}}, "forms": [{"form": "A", "F": {"neighbours_A": {"Cu": [2.23, 2.36, 2.4, 2.41, 2.45, 2.55, 2.61, 2.7, 2.73, 2.75, 2.78, 2.89]}, "next_atom_beyond_those_A": 3.32, "Voronoi_volume_A3": 11.7, "from_the_nearest_Cu_site_A": 0.36, "Bader_charge_e": -0.75}, "over_the_lowest_form_eV": {"r²SCAN": 0.0}}], "lowest_form_over_the_lowest_state_of_F_here_eV": {"r²SCAN": 0.0, "PBEsol": 0.0, "RPBE": 0.0}}, {"defect": "F in place of Cu, with one Cu vacancy", "searched": {"PET-MAD": {"starts": 20, "forms": 7, "paths": 67}, "r²SCAN": {"forms": 2, "paths": 1, "further_tops_looked_at": 2}}, "forms": [{"form": "A", "F": {"neighbours_A": {"Cu": [2.17, 2.17, 2.18, 2.18]}, "next_atom_beyond_those_A": 2.86, "Voronoi_volume_A3": 13.8, "from_the_nearest_Cu_site_A": 1.26, "Bader_charge_e": -0.76}, "emptiest_Cu_site_before_it_was_emptied": {"neighbours_A": {"Cu": [2.53, 2.53, 2.53, 2.53, 2.53, 2.53, 2.53, 2.53, 2.53, 2.53, 2.53, 2.53]}, "next_atom_beyond_those_A": 3.58, "Voronoi_volume_A3": 11.4}, "nearest_atom_to_that_site_now_A": 1.27, "F_to_that_A": 1.27, "over_the_lowest_form_eV": {"r²SCAN": 0.0}}, {"form": "B", "F": {"neighbours_A": {"Cu": [2.22, 2.24, 2.35, 2.46, 2.48, 2.57, 2.65, 2.69, 2.7]}, "next_atom_beyond_those_A": 2.8, "Voronoi_volume_A3": 11.7, "from_the_nearest_Cu_site_A": 0.42, "Bader_charge_e": -0.76}, "emptiest_Cu_site_before_it_was_emptied": {"neighbours_A": {"Cu": [2.53, 2.53, 2.53, 2.53, 2.53, 2.53, 2.53, 2.53, 2.53, 2.53, 2.53, 2.53]}, "next_atom_beyond_those_A": 3.58, "Voronoi_volume_A3": 11.4}, "nearest_atom_to_that_site_now_A": 2.46, "F_to_that_A": 4.62, "over_the_lowest_form_eV": {"r²SCAN": 0.69}}], "lowest_form_over_the_lowest_state_of_F_here_eV": {"r²SCAN": 0.45, "PBEsol": 0.59, "RPBE": 0.4}, "main_hops": [{"hop": 1, "between_forms": ["A", "B"], "atoms_that_move_A": [["Cu", 2.44], ["F", 1.36]], "F_at_the_top": {"neighbours_A": {"Cu": [2.08, 2.16, 2.25, 2.45, 2.47, 2.63]}, "next_atom_beyond_those_A": 2.83, "Voronoi_volume_A3": 12.4, "Bader_charge_e": -0.76}, "top_over_its_two_ends_eV": {"r²SCAN": [1.04, 0.35]}, "top_over_the_lowest_form_eV": {"r²SCAN": 1.04}}], "lowest_route_in_any_direction": {"hops_in_a_repeat": 6, "repeat_A": 2.53, "highest_hop": 1, "migration_barrier_eV": {"r²SCAN": 1.04, "PBEsol": 1.06, "RPBE": 0.91}}}, {"defect": "F as an interstitial", "searched": {"PET-MAD": {"starts": 23, "forms": 2, "paths": 8}, "r²SCAN": {"forms": 2, "paths": 1}}, "forms": [{"form": "A", "F": {"neighbours_A": {"Cu": [2.05, 2.06, 2.06, 2.06, 2.06, 2.06]}, "next_atom_beyond_those_A": 3.12, "Voronoi_volume_A3": 8.6, "Bader_charge_e": -0.8}, "over_the_lowest_form_eV": {"r²SCAN": 0.0}}, {"form": "B", "F": {"neighbours_A": {"Cu": [1.92, 1.92, 1.93, 1.93]}, "next_atom_beyond_those_A": 2.99, "Voronoi_volume_A3": 9.8, "Bader_charge_e": -0.76}, "over_the_lowest_form_eV": {"r²SCAN": 0.01}}], "lowest_form_over_the_lowest_state_of_F_here_eV": {"r²SCAN": 0.9, "PBEsol": 1.0, "RPBE": 0.87}, "main_hops": [{"hop": 1, "between_forms": ["B", "A"], "atoms_that_move_A": [["F", 1.56]], "F_at_the_top": {"neighbours_A": {"Cu": [1.91, 1.92, 1.92]}, "next_atom_beyond_those_A": 2.33, "Voronoi_volume_A3": 9.3, "Bader_charge_e": -0.78}, "top_over_its_two_ends_eV": {"r²SCAN": [0.2, 0.21]}, "top_over_the_lowest_form_eV": {"r²SCAN": 0.21}}], "lowest_route_in_any_direction": {"hops_in_a_repeat": 2, "repeat_A": 2.53, "highest_hop": 1, "migration_barrier_eV": {"r²SCAN": 0.21, "PBEsol": 0.21, "RPBE": 0.16}}}], "at_the_interface": [{"defect": "F on a site", "searched": {"PET-MAD": {"starts": 26, "forms": 10}, "r²SCAN": {"forms": 1}}, "forms": [{"form": "A", "F": {"height_A": -1.13, "neighbours_A": {"Ta": [2.02], "Cu": [2.49, 2.49, 2.49, 2.52, 2.53, 2.53, 2.58, 2.58, 2.58]}, "next_atom_beyond_those_A": 3.6, "Voronoi_volume_A3": 11.3, "from_the_nearest_Cu_site_A": 0.33, "Bader_charge_e": -0.79}, "over_the_lowest_form_eV": {"r²SCAN": 0.0}}], "lowest_form_over_the_lowest_state_of_F_here_eV": {"r²SCAN": 0.0, "PBEsol": 0.0, "RPBE": 0.0}}, {"defect": "F in place of Cu, with one Cu vacancy", "searched": {"PET-MAD": {"starts": 270, "forms": 224, "paths": 235}, "r²SCAN": {"forms": 23, "paths": 18, "further_tops_looked_at": 9}}, "forms": [{"form": "A", "F": {"height_A": -0.24, "neighbours_A": {"Ta": [2.15, 2.2, 2.24], "Cu": [2.43, 2.64], "N": [2.6]}, "next_atom_beyond_those_A": 2.98, "Voronoi_volume_A3": 14.0, "from_the_nearest_Cu_site_A": 1.12, "Bader_charge_e": -0.81}, "emptiest_Cu_site_before_it_was_emptied": {"height_A": -1.46, "neighbours_A": {"Cu": [2.38, 2.38, 2.38, 2.46, 2.46, 2.46, 2.48, 2.48, 2.48], "Ta": [2.48]}, "next_atom_beyond_those_A": 3.43, "Voronoi_volume_A3": 11.2}, "nearest_atom_to_that_site_now_A": 2.13, "F_to_that_A": 2.13, "over_the_lowest_form_eV": {"r²SCAN": 0.0}}, {"form": "B", "F": {"height_A": -1.0, "neighbours_A": {"Ta": [2.02], "Cu": [2.21, 2.28, 2.32]}, "next_atom_beyond_those_A": 2.7, "Voronoi_volume_A3": 13.9, "from_the_nearest_Cu_site_A": 1.22, "Bader_charge_e": -0.79}, "emptiest_Cu_site_before_it_was_emptied": {"height_A": -1.1, "neighbours_A": {"Cu": [2.42, 2.44, 2.44, 2.46, 2.46, 2.52, 2.67, 2.71, 3.0], "Ta": [2.56, 2.87]}, "next_atom_beyond_those_A": 3.23, "Voronoi_volume_A3": 12.6}, "nearest_atom_to_that_site_now_A": 1.44, "F_to_that_A": 1.44, "over_the_lowest_form_eV": {"r²SCAN": 0.99}}, {"form": "C", "F": {"height_A": -0.21, "neighbours_A": {"Ta": [2.17, 2.18, 2.22], "Cu": [2.38, 2.57], "N": [2.58]}, "next_atom_beyond_those_A": 2.81, "Voronoi_volume_A3": 13.2, "from_the_nearest_Cu_site_A": 0.9, "Bader_charge_e": -0.81}, "emptiest_Cu_site_before_it_was_emptied": {"height_A": -1.13, "neighbours_A": {"Cu": [2.42, 2.44, 2.46, 2.48, 2.49, 2.52, 2.52, 2.74, 3.0], "Ta": [2.58, 2.9]}, "next_atom_beyond_those_A": 3.21, "Voronoi_volume_A3": 12.6}, "nearest_atom_to_that_site_now_A": 1.64, "F_to_that_A": 3.02, "host_atoms_well_off_their_sites": 4, "over_the_lowest_form_eV": {"r²SCAN": 1.19}}, {"form": "D", "F": {"height_A": -1.03, "neighbours_A": {"Ta": [2.01], "Cu": [2.11, 2.12]}, "next_atom_beyond_those_A": 2.49, "Voronoi_volume_A3": 13.9, "from_the_nearest_Cu_site_A": 1.31, "Bader_charge_e": -0.79}, "emptiest_Cu_site_before_it_was_emptied": {"height_A": -1.04, "neighbours_A": {"Cu": [2.39, 2.44, 2.51, 2.52, 2.55, 2.55, 2.57, 2.67, 3.0], "Ta": [2.64, 2.76, 2.98]}, "next_atom_beyond_those_A": 3.5, "Voronoi_volume_A3": 12.6}, "nearest_atom_to_that_site_now_A": 1.69, "F_to_that_A": 1.69, "over_the_lowest_form_eV": {"r²SCAN": 1.48}}], "lowest_form_over_the_lowest_state_of_F_here_eV": {"r²SCAN": 0.05, "PBEsol": 0.16}, "main_hops": [{"hop": 1, "between_forms": ["C", "D"], "atoms_that_move_A": [["F", 1.8], ["Cu", 1.05]], "F_at_the_top": {"height_A": -0.74, "neighbours_A": {"Ta": [2.02], "Cu": [2.14, 2.19]}, "next_atom_beyond_those_A": 2.74, "Voronoi_volume_A3": 14.3, "Bader_charge_e": -0.79}, "top_over_its_two_ends_eV": {"r²SCAN": [0.49, 0.2]}, "top_over_the_lowest_form_eV": {"r²SCAN": 1.68}}, {"hop": 2, "between_forms": ["B", "D"], "atoms_that_move_A": [["Cu", 2.6]], "Cu_at_the_top": {"height_A": -1.11, "neighbours_A": {"F": [2.08], "Cu": [2.25, 2.44, 2.61, 2.62, 2.7], "Ta": [2.7]}, "next_atom_beyond_those_A": 2.81, "Voronoi_volume_A3": 13.7, "Bader_charge_e": -0.08}, "top_over_its_two_ends_eV": {"r²SCAN": [0.76, 0.27]}, "top_over_the_lowest_form_eV": {"r²SCAN": 1.75}}], "lowest_route_along_[-101]": {"hops_in_a_repeat": 28, "repeat_A": {"[-101]": 8.85, "[1-21]": 2.19}, "highest_hop": 2, "migration_barrier_eV": {"r²SCAN": 1.75, "PBEsol": 1.68, "RPBE": 1.43}}, "lowest_route_along_[1-21]": {"hops_in_a_repeat": 28, "repeat_A": {"[-101]": 8.85, "[1-21]": 2.19}, "highest_hop": 2, "migration_barrier_eV": {"r²SCAN": 1.75, "PBEsol": 1.68, "RPBE": 1.43}}}, {"defect": "F as an interstitial", "searched": {"PET-MAD": {"starts": 106, "forms": 29, "paths": 439}, "r²SCAN": {"forms": 10, "paths": 12, "further_tops_looked_at": 24}}, "forms": [{"form": "A", "F": {"height_A": 0.45, "neighbours_A": {"Ta": [2.09, 2.1, 2.11], "Cu": [2.22, 2.53, 2.57], "N": [2.57, 2.58, 2.59]}, "next_atom_beyond_those_A": 3.06, "Voronoi_volume_A3": 10.8, "Bader_charge_e": -0.84}, "over_the_lowest_form_eV": {"r²SCAN": 0.0}}, {"form": "B", "F": {"height_A": -3.66, "neighbours_A": {"Cu": [1.95, 1.95, 1.96, 1.96]}, "next_atom_beyond_those_A": 2.88, "Voronoi_volume_A3": 10.1, "Bader_charge_e": -0.77}, "over_the_lowest_form_eV": {"r²SCAN": 1.44}}, {"form": "C", "F": {"height_A": -2.48, "neighbours_A": {"Cu": [1.93, 1.94, 1.98, 2.03]}, "next_atom_beyond_those_A": 2.46, "Voronoi_volume_A3": 9.7, "Bader_charge_e": -0.77}, "over_the_lowest_form_eV": {"r²SCAN": 1.46}}, {"form": "D", "F": {"height_A": -2.01, "neighbours_A": {"Cu": [1.97, 2.02, 2.13, 2.14, 2.25, 2.26, 2.45]}, "next_atom_beyond_those_A": 2.82, "Voronoi_volume_A3": 9.1, "Bader_charge_e": -0.79}, "over_the_lowest_form_eV": {"r²SCAN": 1.48}}, {"form": "E", "F": {"height_A": -2.65, "neighbours_A": {"Cu": [1.93, 1.95, 1.96, 1.96]}, "next_atom_beyond_those_A": 2.66, "Voronoi_volume_A3": 10.0, "Bader_charge_e": -0.77}, "over_the_lowest_form_eV": {"r²SCAN": 1.53}}, {"form": "F", "F": {"height_A": -3.94, "neighbours_A": {"Cu": [1.97, 2.07, 2.08, 2.09, 2.1, 2.37]}, "next_atom_beyond_those_A": 2.91, "Voronoi_volume_A3": 9.3, "Bader_charge_e": -0.79}, "over_the_lowest_form_eV": {"r²SCAN": 1.54}}, {"form": "G", "F": {"height_A": -3.85, "neighbours_A": {"Cu": [1.95, 2.06, 2.08, 2.11, 2.15]}, "next_atom_beyond_those_A": 2.56, "Voronoi_volume_A3": 9.5, "Bader_charge_e": -0.78}, "atoms_between_sites": ["Cu", "F"], "over_the_lowest_form_eV": {"r²SCAN": 1.56}}], "lowest_form_over_the_lowest_state_of_F_here_eV": {"r²SCAN": 0.18, "PBEsol": 0.24, "RPBE": 0.06}, "main_hops": [{"hop": 1, "between_forms": ["B", "F"], "atoms_that_move_A": [["F", 1.45]], "F_at_the_top": {"height_A": -3.82, "neighbours_A": {"Cu": [1.93, 1.95, 1.96]}, "next_atom_beyond_those_A": 2.38, "Voronoi_volume_A3": 9.8, "Bader_charge_e": -0.78}, "top_over_its_two_ends_eV": {"r²SCAN": [0.21, 0.12]}, "top_over_the_lowest_form_eV": {"r²SCAN": 1.66}}, {"hop": 2, "between_forms": ["G", "C"], "atoms_that_move_A": [["F", 1.52]], "F_at_the_top": {"height_A": -3.25, "neighbours_A": {"Cu": [1.91, 1.96, 1.96]}, "next_atom_beyond_those_A": 2.33, "Voronoi_volume_A3": 9.9, "Bader_charge_e": -0.77}, "top_over_its_two_ends_eV": {"r²SCAN": [0.1, 0.2]}, "top_over_the_lowest_form_eV": {"r²SCAN": 1.66}}, {"hop": 3, "between_forms": ["B", "F"], "atoms_that_move_A": [["F", 1.79]], "F_at_the_top": {"height_A": -3.86, "neighbours_A": {"Cu": [1.94, 1.94, 1.98, 2.37, 2.41, 2.44, 2.45]}, "next_atom_beyond_those_A": 3.01, "Voronoi_volume_A3": 9.6, "Bader_charge_e": -0.78}, "top_over_its_two_ends_eV": {"r²SCAN": [0.23, 0.13]}, "top_over_the_lowest_form_eV": {"r²SCAN": 1.67}}, {"hop": 4, "between_forms": ["E", "D"], "atoms_that_move_A": [["F", 1.63]], "F_at_the_top": {"height_A": -2.48, "neighbours_A": {"Cu": [1.91, 1.92, 1.95]}, "next_atom_beyond_those_A": 2.34, "Voronoi_volume_A3": 9.6, "Bader_charge_e": -0.78}, "top_over_its_two_ends_eV": {"r²SCAN": [0.16, 0.2]}, "top_over_the_lowest_form_eV": {"r²SCAN": 1.68}}], "lowest_route_along_[-101]": {"hops_in_a_repeat": 18, "repeat_A": {"[-101]": 2.53, "[1-21]": 8.76}, "highest_hop": 4, "migration_barrier_eV": {"r²SCAN": 1.68, "PBEsol": 1.65, "RPBE": 1.41}}, "lowest_route_along_[1-21]": {"hops_in_a_repeat": 18, "repeat_A": {"[-101]": 2.53, "[1-21]": 8.76}, "highest_hop": 4, "migration_barrier_eV": {"r²SCAN": 1.68, "PBEsol": 1.65, "RPBE": 1.41}}}], "result": {"in the perfect crystal": {"carried_in_r²SCAN_by": "F as an interstitial", "activation_energy_eV": {"r²SCAN": 1.11, "PBEsol": 1.21, "RPBE": 1.04}}, "along [-101]": {"carried_in_r²SCAN_by": "F in place of Cu, with one Cu vacancy", "activation_energy_eV": {"r²SCAN": 1.8, "PBEsol": 1.84, "RPBE": 1.48}}, "along [1-21]": {"carried_in_r²SCAN_by": "F in place of Cu, with one Cu vacancy", "activation_energy_eV": {"r²SCAN": 1.8, "PBEsol": 1.84, "RPBE": 1.48}}, "segregation_energy_eV_negative_if_bound": {"r²SCAN": -1.18, "PBEsol": -1.15, "RPBE": -1.05}, "easiest_top_over_the_lowest_state_in_the_perfect_crystal_eV": {"r²SCAN": 0.62, "PBEsol": 0.69, "RPBE": 0.43}, "easiest_direction_less_the_perfect_crystal_eV": {"r²SCAN": 0.69, "PBEsol": 0.63, "RPBE": 0.44}, "agreement": "The methods agree on the sign. In r²SCAN, PBEsol and RPBE the activation energy is higher along the interface. They span 0.25 eV, or 36% of the largest.", "with_the_segregation_energy_counted": {"about": "That difference plus the segregation energy is the change in the activation energy of the flux of F, while it's dilute and in equilibrium with the perfect crystal. A strongly bound one soon fills its sites, and then gains less.", "easiest_direction_less_the_perfect_crystal_eV": {"r²SCAN": -0.49, "PBEsol": -0.52, "RPBE": -0.61}, "agreement": "The methods agree on the sign. In r²SCAN, PBEsol and RPBE that flux has a lower activation energy along the interface. They span 0.12 eV, or 20% of the largest."}, "log10_rates": {"about": "The common logarithm of (kT/h) exp(−E/kT), per second, with that activation energy as E. The prefactor is assumed, and entropies and correlation are left out, so it may be off by a few powers of ten.", "at_100_C": {"easiest direction": {"r²SCAN": -11.4, "PBEsol": -12.0, "RPBE": -7.1, "spread": 4.9}, "perfect crystal": {"r²SCAN": -2.1, "PBEsol": -3.5, "RPBE": -1.2, "spread": 2.3}}, "at_400_C": {"easiest direction": {"r²SCAN": -0.3, "PBEsol": -0.6, "RPBE": 2.1, "spread": 2.7}, "perfect crystal": {"r²SCAN": 4.8, "PBEsol": 4.1, "RPBE": 5.4, "spread": 1.3}}}}, "structures": {"of": "F in place of Cu, with one Cu vacancy, at the interface, relaxed in r²SCAN", "cell_A": [[11.3773, 10.9478, 0.0], [-15.1698, 4.3791, 0.0], [0.0, 0.0, 24.4581]], "interface_at_z_A": 12.23, "symbols": "N N N N N N N N N Ta Ta Ta Ta Ta Ta Ta Ta Ta N N N N N N N N N Ta Ta Ta Ta Ta Ta Ta Ta Ta N N N N N N N N N Ta Ta Ta Ta Ta Ta Ta Ta Ta Cu Cu Cu Cu Cu Cu Cu Cu Cu Cu Cu Cu Cu Cu Cu Cu Cu Cu Cu Cu Cu Cu Cu Cu Cu Cu Cu Cu Cu Cu Cu Cu Cu Cu Cu Cu Cu Cu Cu Ta Ta Ta Ta Ta Ta Ta Ta Ta N N N N N N N N N Ta Ta Ta Ta Ta Ta Ta Ta Ta Ta Ta Ta Ta Ta Ta Ta Ta Ta Ta Ta Ta Ta Ta Ta Ta Ta Ta N N N N N N N N N Ta Ta Ta Ta Ta Ta Ta Ta Ta Ta Ta Ta Ta Ta Ta Ta Ta Ta Ta Ta Ta Ta Ta Ta Ta Ta Ta N N N N N N N N N Ta Ta Ta Ta Ta Ta Ta Ta Ta Ta Ta Ta Ta Ta Ta Ta Ta Ta Cu Cu Cu Cu Cu Cu Cu Cu Cu Cu Cu Cu Cu Cu Cu Cu Cu Cu Cu Cu Cu Cu Cu Cu Cu Cu Cu Cu Cu Cu Cu Cu Cu Cu Cu Cu Cu Cu Cu Cu Cu Cu Cu Cu Cu Cu Cu Cu Cu Cu Cu Cu Cu Cu Cu Cu Cu Cu Cu Cu Cu Cu Cu Cu Cu Cu Cu Cu Cu Cu Cu Cu Cu Cu Cu Cu Cu Cu Cu Cu Cu Cu Cu Cu Cu Cu Cu Cu Cu Cu Cu Cu Cu Cu Cu Cu Cu Cu Cu Cu Cu Cu Cu Cu Cu Cu Cu Cu Cu Cu Cu Cu Cu Cu Cu Cu Cu Cu Cu Cu Cu Cu Cu Cu Cu Cu Cu Cu Cu Cu Cu Cu Cu Cu Cu Cu Cu Cu Cu Cu Cu Cu Cu Cu Cu Cu Cu Cu Cu Cu Cu Cu Cu Cu Cu Cu Cu Cu Cu Cu Cu Cu Cu Cu Cu Cu Cu Cu Cu Cu Cu Cu Cu Cu Cu Cu Cu Cu Cu Cu Cu Cu Cu Cu Cu Cu Cu Cu Cu Cu Cu Cu Cu Cu Cu Cu Cu Cu Cu Cu Cu Cu Cu Cu Cu Cu Cu Cu Cu Cu Cu Cu Cu Cu Cu Cu Cu Cu Cu Cu Cu Cu Cu Cu Cu Cu Cu Cu Cu Cu Cu Cu F", "lowest_form_A": [[1.26, 7.54, 19.55], [5.49, 3.16, 19.59], [-1.69, 6.8, 19.56], [3.37, 5.35, 19.55], [2.53, 2.43, 19.56], [-4.65, 6.08, 19.56], [0.41, 4.61, 19.55], [-0.44, 1.72, 19.59], [-2.54, 3.87, 19.59], [0.0, 6.32, 20.85], [4.21, 1.93, 20.85], [-2.97, 5.6, 20.85], [2.1, 4.14, 20.85], [1.27, 1.22, 20.85], [2.94, 7.04, 20.85], [-0.84, 3.46, 20.9], [7.21, 2.64, 20.9], [5.0, 4.84, 20.9], [-5.07, 14.11, 19.55], [-0.83, 9.73, 19.59], [-8.01, 13.37, 19.56], [-2.95, 11.92, 19.55], [-3.79, 9.0, 19.56], [-10.97, 12.65, 19.56], [-5.91, 11.18, 19.55], [-6.76, 8.29, 19.59], [-8.87, 10.44, 19.59], [-6.32, 12.89, 20.85], [-2.11, 8.5, 20.85], [-9.29, 12.17, 20.85], [-4.23, 10.71, 20.85], [-5.05, 7.79, 20.85], [-3.38, 13.61, 20.85], [-7.16, 10.03, 20.9], [0.88, 9.21, 20.9], [-1.32, 11.41, 20.9], [3.78, 16.3, 19.55], [8.02, 11.92, 19.59], [0.84, 15.56, 19.56], [5.9, 14.11, 19.55], [5.06, 11.19, 19.56], [-2.12, 14.84, 19.56], [2.94, 13.37, 19.55], [2.09, 10.48, 19.59], [-0.02, 12.63, 19.59], [2.53, 15.08, 20.85], [6.74, 10.69, 20.85], [-0.44, 14.36, 20.85], [4.62, 12.9, 20.85], [3.8, 9.98, 20.85], [5.47, 15.8, 20.85], [1.68, 12.22, 20.9], [9.73, 11.4, 20.9], [7.53, 13.6, 20.9], [5.65, 5.27, 23.28], [-4.49, 5.15, 23.07], [0.28, 0.52, 23.12], [-0.79, 2.68, 23.28], [-1.87, 5.09, 23.12], [-3.38, 7.3, 23.03], [1.64, 2.77, 23.07], [0.53, 4.94, 23.03], [-0.96, 7.4, 23.07], [4.1, 3.13, 23.12], [3.03, 5.29, 23.03], [1.48, 7.28, 23.03], [6.5, 2.99, 23.28], [-0.67, 11.84, 23.28], [-10.81, 11.72, 23.07], [-6.04, 7.09, 23.12], [-7.12, 9.25, 23.28], [-8.19, 11.66, 23.12], [-9.7, 13.86, 23.03], [-4.68, 9.33, 23.07], [-5.79, 11.51, 23.03], [-7.28, 13.97, 23.07], [-2.22, 9.7, 23.12], [-3.29, 11.86, 23.03], [-4.84, 13.85, 23.03], [0.18, 9.56, 23.28], [8.18, 14.03, 23.28], [-1.96, 13.91, 23.07], [2.81, 9.28, 23.12], [1.73, 11.44, 23.28], [0.66, 13.85, 23.12], [-0.85, 16.05, 23.03], [4.17, 11.52, 23.07], [3.06, 13.7, 23.03], [1.57, 16.16, 23.07], [6.62, 11.89, 23.12], [5.56, 14.05, 23.03], [4.01, 16.04, 23.03], [9.03, 11.75, 23.28], [5.92, 1.47, 13.32], [3.78, 3.66, 13.32], [-3.37, 7.29, 13.25], [1.7, 5.81, 13.39], [0.83, 2.92, 13.27], [2.53, 8.71, 13.35], [-1.21, 5.09, 13.33], [6.73, 4.37, 13.39], [4.64, 6.52, 13.36], [1.27, 7.54, 14.67], [5.45, 3.16, 14.64], [-1.69, 6.81, 14.62], [3.39, 5.32, 14.67], [2.54, 2.39, 14.58], [-4.62, 6.08, 14.62], [0.43, 4.57, 14.66], [-0.38, 1.71, 14.62], [-2.51, 3.9, 14.64], [0.0, 6.31, 15.92], [4.22, 1.94, 15.92], [-2.94, 5.59, 15.91], [2.12, 4.12, 15.94], [1.28, 1.21, 15.92], [2.96, 7.04, 15.93], [-0.84, 3.4, 15.94], [7.16, 2.67, 15.93], [5.07, 4.86, 15.95], [5.89, 1.46, 18.28], [3.79, 3.64, 18.3], [-3.38, 7.3, 18.28], [1.68, 5.84, 18.27], [0.83, 2.91, 18.29], [8.84, 2.19, 18.28], [-1.28, 5.11, 18.29], [6.74, 4.38, 18.31], [4.64, 6.57, 18.29], [-0.39, 8.03, 13.36], [-2.55, 10.24, 13.34], [-9.68, 13.86, 13.26], [-4.63, 12.41, 13.4], [-5.5, 9.5, 13.36], [-3.78, 15.3, 13.34], [-7.54, 11.69, 13.35], [0.42, 10.94, 13.38], [-1.67, 13.1, 13.33], [-5.05, 14.11, 14.68], [-0.86, 9.72, 14.64], [-8.01, 13.39, 14.63], [-2.94, 11.92, 14.68], [-3.79, 8.98, 14.62], [-10.93, 12.65, 14.63], [-5.89, 11.18, 14.68], [-6.73, 8.25, 14.65], [-8.83, 10.47, 14.65], [-6.32, 12.9, 15.93], [-2.11, 8.5, 15.91], [-9.26, 12.16, 15.91], [-4.21, 10.69, 15.93], [-5.05, 7.78, 15.91], [-3.36, 13.63, 15.93], [-7.16, 9.97, 15.93], [0.85, 9.23, 15.93], [-1.26, 11.42, 15.94], [-0.43, 8.03, 18.28], [-2.53, 10.21, 18.29], [-9.7, 13.86, 18.28], [-4.64, 12.4, 18.27], [-5.49, 9.48, 18.28], [2.53, 8.76, 18.28], [-7.6, 11.67, 18.29], [0.42, 10.94, 18.31], [-1.68, 13.13, 18.29], [8.47, 10.24, 13.35], [6.29, 12.43, 13.34], [-0.82, 15.96, 13.19], [4.21, 14.59, 13.4], [3.34, 11.68, 13.36], [5.04, 17.48, 13.34], [1.29, 13.86, 13.35], [9.29, 13.14, 13.38], [7.17, 15.29, 13.36], [3.79, 16.3, 14.67], [8.0, 11.92, 14.64], [0.81, 15.58, 14.61], [5.9, 14.11, 14.68], [5.06, 11.17, 14.63], [-2.06, 14.85, 14.61], [2.95, 13.37, 14.68], [2.12, 10.43, 14.65], [0.01, 12.65, 14.66], [2.52, 15.08, 15.93], [6.75, 10.7, 15.91], [-0.42, 14.34, 15.93], [4.64, 12.88, 15.93], [3.8, 9.96, 15.91], [5.48, 15.81, 15.93], [1.69, 12.15, 15.94], [9.7, 11.44, 15.93], [7.6, 13.62, 15.93], [8.42, 10.22, 18.28], [6.32, 12.4, 18.29], [-0.85, 16.05, 18.28], [4.21, 14.59, 18.28], [3.36, 11.67, 18.28], [11.37, 10.95, 18.28], [1.25, 13.86, 18.29], [9.26, 13.13, 18.31], [7.16, 15.32, 18.29], [6.73, 4.38, 0.89], [-3.36, 4.44, 0.81], [-4.64, 6.58, 0.72], [0.46, 2.14, 0.82], [-0.81, 4.33, 0.77], [-2.13, 6.56, 0.72], [2.95, 2.18, 0.73], [1.73, 4.37, 0.69], [0.38, 6.53, 0.69], [5.4, 2.17, 0.82], [4.22, 4.44, 0.77], [2.92, 6.62, 0.68], [7.93, 2.17, 0.76], [-0.83, 1.45, 2.86], [-2.11, 3.66, 2.86], [-3.38, 5.86, 2.83], [1.69, 1.46, 2.86], [0.43, 3.66, 2.83], [-0.85, 5.84, 2.8], [4.19, 1.45, 2.86], [2.94, 3.65, 2.82], [1.68, 5.85, 2.78], [0.41, 8.02, 2.82], [5.45, 3.64, 2.87], [4.19, 5.85, 2.82], [2.94, 8.04, 2.8], [-2.11, 5.12, 4.88], [-3.38, 7.31, 4.89], [1.68, 2.93, 4.92], [0.42, 5.12, 4.9], [-0.84, 7.31, 4.89], [4.19, 2.92, 4.92], [2.93, 5.12, 4.91], [1.68, 7.31, 4.89], [6.73, 2.92, 4.9], [5.45, 5.11, 4.9], [-4.65, 5.11, 4.89], [0.42, 0.73, 4.92], [-0.84, 2.92, 4.9], [-0.84, 4.36, 6.96], [-2.1, 6.56, 6.92], [2.94, 2.21, 7.01], [1.68, 4.39, 7.02], [0.41, 6.57, 7.0], [5.46, 2.2, 6.97], [4.18, 4.4, 6.99], [2.92, 6.58, 7.0], [7.96, 2.2, 6.98], [6.72, 4.39, 6.95], [-3.38, 4.37, 6.93], [-4.67, 6.58, 6.92], [0.41, 2.19, 6.98], [0.45, 3.6, 9.09], [-0.87, 5.73, 9.03], [4.19, 1.45, 9.04], [2.98, 3.66, 9.16], [1.67, 5.82, 9.11], [0.37, 8.0, 9.09], [5.48, 3.68, 9.0], [4.2, 5.89, 9.09], [2.86, 8.1, 9.04], [-0.88, 1.5, 9.01], [-2.16, 3.64, 9.02], [-3.43, 5.83, 8.91], [1.7, 1.47, 9.04], [0.55, 4.93, 11.19], [-0.96, 6.89, 11.14], [4.71, 2.7, 11.06], [3.04, 5.23, 11.2], [1.54, 7.28, 11.2], [7.04, 2.98, 11.18], [5.43, 5.02, 11.16], [-4.96, 5.43, 11.15], [0.35, 1.16, 11.07], [-1.01, 3.11, 11.14], [-2.56, 5.03, 11.11], [-3.38, 7.33, 10.77], [0.41, 10.95, 0.89], [-9.68, 11.01, 0.81], [-10.97, 13.15, 0.72], [-5.87, 8.71, 0.81], [-7.14, 10.9, 0.76], [-8.45, 13.13, 0.72], [-3.37, 8.75, 0.72], [-4.59, 10.93, 0.68], [-5.95, 13.1, 0.68], [-0.92, 8.75, 0.81], [-2.1, 11.01, 0.76], [-3.4, 13.19, 0.69], [1.61, 8.75, 0.76], [-7.17, 8.02, 2.86], [-8.44, 10.23, 2.86], [-9.71, 12.42, 2.83], [-4.63, 8.03, 2.83], [-5.9, 10.22, 2.82], [-7.18, 12.4, 2.8], [-2.13, 8.02, 2.84], [-3.38, 10.22, 2.8], [-4.65, 12.41, 2.78], [-5.91, 14.58, 2.82], [-0.87, 10.22, 2.86], [-2.13, 12.43, 2.83], [-3.38, 14.6, 2.82], [-8.44, 11.68, 4.89], [-9.7, 13.87, 4.89], [-4.65, 9.5, 4.88], [-5.91, 11.68, 4.89], [-7.16, 13.87, 4.88], [-2.12, 9.51, 4.89], [-3.39, 11.69, 4.9], [-4.64, 13.86, 4.89], [0.42, 9.5, 4.89], [-0.86, 11.7, 4.9], [-10.98, 11.68, 4.89], [-5.92, 7.3, 4.89], [-7.18, 9.5, 4.89], [-7.16, 10.94, 6.96], [-8.43, 13.12, 6.92], [-3.36, 8.79, 6.92], [-4.64, 10.96, 7.0], [-5.91, 13.13, 6.99], [-0.83, 8.78, 6.93], [-2.1, 10.99, 6.97], [-3.38, 13.15, 7.01], [1.66, 8.77, 6.97], [0.42, 10.98, 6.95], [-9.71, 10.94, 6.94], [-10.99, 13.14, 6.92], [-5.93, 8.78, 6.93], [-5.85, 10.21, 9.1], [-7.19, 12.32, 9.03], [-2.07, 8.01, 8.9], [-3.26, 10.28, 9.03], [-4.63, 12.42, 9.1], [-5.95, 14.58, 9.07], [-0.8, 10.22, 9.02], [-2.08, 12.51, 9.12], [-3.44, 14.67, 9.06], [-7.18, 8.09, 9.02], [-8.46, 10.21, 9.03], [-9.75, 12.39, 8.91], [-4.64, 8.1, 8.9], [-4.21, 9.65, 11.14], [-5.81, 11.6, 11.2], [-7.28, 13.55, 11.11], [-1.79, 9.17, 11.11], [-3.26, 11.92, 11.21], [-4.76, 13.92, 11.2], [0.61, 9.47, 11.17], [-0.92, 11.46, 11.17], [-11.2, 11.97, 11.13], [-5.74, 7.76, 11.12], [-7.23, 9.69, 11.18], [-8.8, 11.63, 11.1], [-9.71, 13.9, 10.77], [9.26, 13.14, 0.89], [-0.83, 13.2, 0.82], [-2.12, 15.34, 0.73], [2.98, 10.9, 0.81], [1.72, 13.09, 0.77], [0.4, 15.32, 0.73], [5.48, 10.94, 0.72], [4.26, 13.13, 0.68], [2.9, 15.29, 0.69], [7.93, 10.93, 0.81], [6.76, 13.2, 0.76], [5.46, 15.38, 0.68], [10.46, 10.94, 0.76], [1.69, 10.22, 2.85], [0.41, 12.43, 2.86], [-0.86, 14.62, 2.85], [4.22, 10.22, 2.83], [2.96, 12.42, 2.82], [1.67, 14.6, 2.82], [6.72, 10.21, 2.83], [5.47, 12.41, 2.8], [4.2, 14.6, 2.78], [2.93, 16.77, 2.83], [7.99, 12.4, 2.85], [6.72, 14.61, 2.82], [5.47, 16.79, 2.8], [0.42, 13.89, 4.92], [-0.85, 16.07, 4.94], [4.2, 11.7, 4.88], [2.95, 13.89, 4.9], [1.68, 16.06, 4.91], [6.73, 11.69, 4.88], [5.46, 13.88, 4.89], [4.21, 16.06, 4.9], [9.27, 11.68, 4.89], [8.0, 13.87, 4.88], [-2.12, 13.87, 4.92], [2.94, 9.49, 4.89], [1.68, 11.7, 4.89], [1.69, 13.15, 6.98], [0.42, 15.34, 6.99], [5.48, 10.98, 6.92], [4.21, 13.16, 6.99], [2.94, 15.34, 7.01], [8.02, 10.96, 6.93], [6.74, 13.17, 6.96], [5.47, 15.34, 7.0], [10.51, 10.94, 6.97], [9.26, 13.14, 6.94], [-0.84, 13.16, 6.99], [-2.12, 15.33, 6.99], [2.92, 10.97, 6.93], [2.99, 12.4, 9.08], [1.66, 14.53, 9.06], [6.77, 10.2, 8.89], [5.56, 12.46, 9.02], [4.2, 14.62, 9.1], [2.85, 16.79, 9.12], [8.02, 12.41, 9.02], [6.73, 14.67, 9.09], [5.37, 16.88, 9.04], [1.67, 10.26, 9.03], [0.41, 12.4, 9.04], [-0.86, 14.66, 9.06], [4.2, 10.28, 8.9], [4.54, 11.79, 11.11], [2.95, 13.77, 11.2], [1.3, 15.67, 11.16], [6.96, 11.42, 11.08], [5.52, 14.01, 11.2], [3.96, 16.04, 11.21], [9.33, 11.68, 11.15], [7.88, 13.73, 11.18], [3.05, 9.86, 11.1], [1.62, 11.79, 11.17], [-0.0, 13.67, 11.13], [-2.29, 14.39, 11.18], [2.48, 2.41, 11.99]], "top_of_the_easiest_route_A": [[1.26, 7.54, 19.55], [5.49, 3.16, 19.59], [-1.69, 6.8, 19.56], [3.37, 5.35, 19.55], [2.53, 2.43, 19.56], [-4.65, 6.08, 19.56], [0.41, 4.61, 19.55], [-0.44, 1.72, 19.59], [-2.54, 3.87, 19.59], [0.0, 6.32, 20.85], [4.21, 1.93, 20.85], [-2.97, 5.6, 20.85], [2.1, 4.14, 20.85], [1.27, 1.22, 20.85], [2.94, 7.04, 20.85], [-0.84, 3.46, 20.9], [7.21, 2.64, 20.9], [5.0, 4.84, 20.9], [-5.07, 14.11, 19.55], [-0.83, 9.73, 19.59], [-8.01, 13.37, 19.56], [-2.95, 11.92, 19.55], [-3.79, 9.0, 19.56], [-10.97, 12.65, 19.56], [-5.91, 11.18, 19.55], [-6.76, 8.29, 19.59], [-8.87, 10.44, 19.59], [-6.32, 12.89, 20.85], [-2.11, 8.5, 20.85], [-9.29, 12.17, 20.85], [-4.23, 10.71, 20.85], [-5.05, 7.79, 20.85], [-3.38, 13.61, 20.85], [-7.16, 10.03, 20.9], [0.88, 9.21, 20.9], [-1.32, 11.41, 20.9], [3.78, 16.3, 19.55], [8.02, 11.92, 19.59], [0.84, 15.56, 19.56], [5.9, 14.11, 19.55], [5.06, 11.19, 19.56], [-2.12, 14.84, 19.56], [2.94, 13.37, 19.55], [2.09, 10.48, 19.59], [-0.02, 12.63, 19.59], [2.53, 15.08, 20.85], [6.74, 10.69, 20.85], [-0.44, 14.36, 20.85], [4.62, 12.9, 20.85], [3.8, 9.98, 20.85], [5.47, 15.8, 20.85], [1.68, 12.22, 20.9], [9.73, 11.4, 20.9], [7.53, 13.6, 20.9], [5.65, 5.27, 23.28], [-4.49, 5.15, 23.07], [0.28, 0.52, 23.12], [-0.79, 2.68, 23.28], [-1.87, 5.09, 23.12], [-3.38, 7.3, 23.03], [1.64, 2.77, 23.07], [0.53, 4.94, 23.03], [-0.96, 7.4, 23.07], [4.1, 3.13, 23.12], [3.03, 5.29, 23.03], [1.48, 7.28, 23.03], [6.5, 2.99, 23.28], [-0.67, 11.84, 23.28], [-10.81, 11.72, 23.07], [-6.04, 7.09, 23.12], [-7.12, 9.25, 23.28], [-8.19, 11.66, 23.12], [-9.7, 13.86, 23.03], [-4.68, 9.33, 23.07], [-5.79, 11.51, 23.03], [-7.28, 13.97, 23.07], [-2.22, 9.7, 23.12], [-3.29, 11.86, 23.03], [-4.84, 13.85, 23.03], [0.18, 9.56, 23.28], [8.18, 14.03, 23.28], [-1.96, 13.91, 23.07], [2.81, 9.28, 23.12], [1.73, 11.44, 23.28], [0.66, 13.85, 23.12], [-0.85, 16.05, 23.03], [4.17, 11.52, 23.07], [3.06, 13.7, 23.03], [1.57, 16.16, 23.07], [6.62, 11.89, 23.12], [5.56, 14.05, 23.03], [4.01, 16.04, 23.03], [9.03, 11.75, 23.28], [5.97, 1.44, 13.38], [3.86, 3.57, 13.23], [-3.34, 7.26, 13.28], [1.74, 5.81, 13.34], [0.91, 2.89, 13.23], [2.54, 8.69, 13.34], [-1.24, 5.09, 13.38], [6.78, 4.35, 13.4], [4.68, 6.55, 13.41], [1.27, 7.52, 14.66], [5.48, 3.14, 14.66], [-1.67, 6.81, 14.63], [3.41, 5.27, 14.61], [2.58, 2.4, 14.58], [-4.61, 6.08, 14.65], [0.47, 4.58, 14.61], [-0.37, 1.7, 14.62], [-2.5, 3.87, 14.65], [0.02, 6.3, 15.91], [4.22, 1.92, 15.92], [-2.92, 5.58, 15.92], [2.13, 4.11, 15.9], [1.28, 1.21, 15.9], [2.97, 7.03, 15.91], [-0.81, 3.39, 15.92], [7.18, 2.66, 15.94], [5.07, 4.84, 15.92], [5.9, 1.46, 18.29], [3.79, 3.64, 18.29], [-3.37, 7.29, 18.28], [1.68, 5.83, 18.27], [0.84, 2.91, 18.28], [8.85, 2.19, 18.29], [-1.27, 5.1, 18.28], [6.74, 4.37, 18.31], [4.64, 6.56, 18.28], [-0.37, 8.02, 13.34], [-2.55, 10.24, 13.33], [-9.64, 13.86, 13.27], [-4.63, 12.4, 13.4], [-5.5, 9.48, 13.35], [-3.77, 15.29, 13.35], [-7.53, 11.69, 13.36], [0.44, 10.92, 13.38], [-1.68, 13.09, 13.34], [-5.04, 14.1, 14.68], [-0.85, 9.71, 14.64], [-7.99, 13.39, 14.64], [-2.94, 11.9, 14.68], [-3.78, 8.97, 14.63], [-10.92, 12.67, 14.64], [-5.88, 11.17, 14.68], [-6.71, 8.24, 14.68], [-8.8, 10.45, 14.66], [-6.31, 12.89, 15.94], [-2.09, 8.49, 15.91], [-9.26, 12.15, 15.92], [-4.2, 10.68, 15.94], [-5.03, 7.77, 15.93], [-3.35, 13.61, 15.94], [-7.15, 9.96, 15.94], [0.86, 9.22, 15.93], [-1.25, 11.41, 15.94], [-0.42, 8.03, 18.28], [-2.53, 10.21, 18.29], [-9.69, 13.86, 18.28], [-4.64, 12.4, 18.28], [-5.48, 9.48, 18.29], [2.53, 8.75, 18.28], [-7.59, 11.67, 18.29], [0.42, 10.94, 18.31], [-1.68, 13.13, 18.29], [8.48, 10.24, 13.35], [6.3, 12.43, 13.34], [-0.8, 15.94, 13.28], [4.22, 14.58, 13.4], [3.34, 11.67, 13.35], [5.07, 17.46, 13.37], [1.3, 13.84, 13.37], [9.31, 13.12, 13.38], [7.17, 15.28, 13.37], [3.82, 16.28, 14.71], [8.0, 11.92, 14.65], [0.86, 15.55, 14.65], [5.92, 14.1, 14.69], [5.07, 11.17, 14.63], [-2.09, 14.82, 14.65], [2.97, 13.35, 14.69], [2.13, 10.42, 14.65], [0.01, 12.63, 14.65], [2.54, 15.06, 15.95], [6.76, 10.7, 15.92], [-0.41, 14.33, 15.93], [4.65, 12.87, 15.94], [3.81, 9.95, 15.92], [5.5, 15.8, 15.95], [1.7, 12.14, 15.94], [9.71, 11.43, 15.93], [7.61, 13.61, 15.94], [8.42, 10.22, 18.28], [6.32, 12.4, 18.29], [-0.85, 16.05, 18.28], [4.21, 14.59, 18.28], [3.36, 11.67, 18.29], [11.38, 10.95, 18.28], [1.25, 13.86, 18.29], [9.27, 13.13, 18.31], [7.17, 15.32, 18.29], [6.71, 4.39, 0.89], [-3.38, 4.46, 0.81], [-4.67, 6.6, 0.72], [0.44, 2.16, 0.82], [-0.83, 4.35, 0.76], [-2.15, 6.58, 0.72], [2.93, 2.2, 0.73], [1.71, 4.38, 0.69], [0.35, 6.55, 0.68], [5.38, 2.19, 0.81], [4.2, 4.46, 0.76], [2.9, 6.64, 0.68], [7.91, 2.19, 0.77], [-0.88, 1.49, 2.87], [-2.15, 3.7, 2.86], [-3.43, 5.89, 2.83], [1.65, 1.49, 2.84], [0.39, 3.69, 2.82], [-0.9, 5.88, 2.8], [4.15, 1.48, 2.84], [2.9, 3.68, 2.8], [1.63, 5.88, 2.77], [0.36, 8.05, 2.82], [5.41, 3.68, 2.85], [4.15, 5.89, 2.81], [2.9, 8.07, 2.8], [-2.17, 5.17, 4.89], [-3.44, 7.35, 4.88], [1.61, 2.98, 4.89], [0.35, 5.18, 4.88], [-0.91, 7.36, 4.88], [4.14, 2.97, 4.89], [2.87, 5.16, 4.88], [1.62, 7.35, 4.89], [6.67, 2.97, 4.9], [5.4, 5.16, 4.89], [-4.71, 5.16, 4.89], [0.36, 0.77, 4.91], [-0.91, 2.98, 4.9], [-0.92, 4.44, 6.97], [-2.19, 6.63, 6.92], [2.86, 2.24, 6.91], [1.57, 4.46, 6.94], [0.33, 6.64, 6.98], [5.39, 2.25, 6.96], [4.12, 4.46, 6.95], [2.84, 6.64, 7.0], [7.9, 2.26, 6.98], [6.64, 4.45, 6.95], [-3.45, 4.44, 6.96], [-4.74, 6.64, 6.93], [0.32, 2.27, 6.96], [0.36, 3.72, 9.15], [-0.99, 5.87, 9.01], [4.1, 1.54, 8.99], [2.84, 3.69, 8.88], [1.58, 5.9, 9.11], [0.26, 8.09, 9.06], [5.38, 3.73, 9.0], [4.07, 5.92, 9.09], [2.78, 8.16, 9.06], [-0.97, 1.57, 9.03], [-2.22, 3.73, 9.05], [-3.52, 5.93, 8.95], [1.56, 1.55, 8.94], [0.08, 5.3, 11.17], [-1.22, 7.22, 11.08], [2.11, 4.31, 11.12], [1.44, 7.36, 11.19], [6.65, 2.97, 11.17], [5.39, 5.23, 11.18], [-4.98, 5.45, 11.17], [0.32, 1.23, 11.1], [-1.05, 3.19, 11.19], [-2.58, 5.17, 11.14], [-3.62, 7.49, 10.81], [0.39, 10.97, 0.89], [-9.7, 11.03, 0.8], [-10.99, 13.17, 0.72], [-5.89, 8.73, 0.82], [-7.16, 10.92, 0.76], [-8.47, 13.15, 0.72], [-3.39, 8.77, 0.72], [-4.62, 10.95, 0.68], [-5.97, 13.12, 0.68], [-0.94, 8.76, 0.81], [-2.12, 11.03, 0.76], [-3.42, 13.21, 0.68], [1.59, 8.77, 0.76], [-7.21, 8.05, 2.86], [-8.48, 10.27, 2.85], [-9.75, 12.46, 2.83], [-4.67, 8.06, 2.83], [-5.94, 10.26, 2.82], [-7.22, 12.44, 2.8], [-2.17, 8.05, 2.83], [-3.42, 10.26, 2.8], [-4.69, 12.45, 2.78], [-5.96, 14.62, 2.83], [-0.91, 10.25, 2.85], [-2.17, 12.46, 2.82], [-3.42, 14.63, 2.82], [-8.5, 11.73, 4.88], [-9.76, 13.92, 4.89], [-4.72, 9.55, 4.87], [-5.98, 11.74, 4.88], [-7.23, 13.92, 4.89], [-2.18, 9.55, 4.88], [-3.46, 11.73, 4.88], [-4.7, 13.91, 4.9], [0.36, 9.55, 4.89], [-0.92, 11.74, 4.9], [-11.04, 11.73, 4.89], [-5.97, 7.34, 4.89], [-7.24, 9.55, 4.88], [-7.26, 11.0, 6.96], [-8.52, 13.18, 6.93], [-3.46, 8.86, 6.9], [-4.74, 11.02, 6.97], [-5.99, 13.2, 6.99], [-0.92, 8.85, 6.93], [-2.18, 11.05, 6.94], [-3.47, 13.2, 7.0], [1.58, 8.84, 6.97], [0.34, 11.04, 6.95], [-9.79, 11.0, 6.94], [-11.07, 13.2, 6.93], [-6.03, 8.84, 6.92], [-5.99, 10.29, 9.07], [-7.3, 12.4, 9.03], [-2.21, 8.11, 8.9], [-3.38, 10.37, 8.98], [-4.72, 12.48, 9.1], [-6.05, 14.64, 9.08], [-0.9, 10.34, 8.99], [-2.16, 12.59, 9.1], [-3.53, 14.72, 9.07], [-7.32, 8.14, 9.05], [-8.58, 10.28, 9.05], [-9.86, 12.44, 8.94], [-4.79, 8.18, 8.89], [-4.45, 9.75, 11.06], [-5.92, 11.71, 11.18], [-7.39, 13.66, 11.1], [-2.02, 9.44, 10.99], [-3.29, 11.91, 11.2], [-4.8, 13.96, 11.21], [0.42, 9.54, 11.14], [-0.9, 11.66, 11.16], [-11.32, 11.84, 11.16], [-6.01, 7.74, 11.12], [-7.31, 9.75, 11.18], [-8.85, 11.76, 11.14], [-9.89, 13.96, 10.8], [9.24, 13.15, 0.89], [-0.86, 13.22, 0.81], [-2.14, 15.36, 0.73], [2.96, 10.92, 0.82], [1.69, 13.11, 0.77], [0.38, 15.34, 0.72], [5.46, 10.96, 0.72], [4.24, 13.14, 0.69], [2.88, 15.3, 0.69], [7.91, 10.95, 0.81], [6.73, 13.22, 0.76], [5.43, 15.4, 0.68], [10.44, 10.95, 0.77], [1.65, 10.25, 2.86], [0.37, 12.46, 2.86], [-0.9, 14.64, 2.84], [4.18, 10.25, 2.84], [2.92, 12.45, 2.82], [1.63, 14.63, 2.81], [6.68, 10.24, 2.83], [5.43, 12.44, 2.8], [4.16, 14.64, 2.78], [2.89, 16.8, 2.83], [7.94, 12.44, 2.86], [6.68, 14.64, 2.82], [5.42, 16.82, 2.81], [0.36, 13.92, 4.91], [-0.91, 16.09, 4.9], [4.15, 11.74, 4.88], [2.89, 13.93, 4.89], [1.62, 16.1, 4.91], [6.67, 11.73, 4.89], [5.41, 13.92, 4.89], [4.15, 16.1, 4.9], [9.21, 11.73, 4.9], [7.94, 13.92, 4.89], [-2.18, 13.91, 4.91], [2.88, 9.54, 4.89], [1.62, 11.75, 4.89], [1.62, 13.21, 6.98], [0.35, 15.38, 6.97], [5.4, 11.03, 6.92], [4.14, 13.22, 6.98], [2.88, 15.39, 7.0], [7.93, 11.02, 6.95], [6.67, 13.23, 6.95], [5.4, 15.4, 7.0], [10.44, 11.01, 6.98], [9.18, 13.21, 6.96], [-0.92, 13.22, 6.99], [-2.21, 15.37, 6.96], [2.85, 11.04, 6.93], [2.9, 12.5, 9.07], [1.58, 14.64, 9.08], [6.66, 10.25, 8.91], [5.48, 12.52, 9.0], [4.14, 14.69, 9.1], [2.79, 16.85, 9.1], [7.94, 12.48, 9.02], [6.67, 14.74, 9.09], [5.31, 16.94, 9.06], [1.57, 10.35, 9.03], [0.34, 12.52, 9.06], [-0.96, 14.76, 9.06], [4.09, 10.36, 8.9], [4.41, 11.87, 11.07], [2.86, 13.93, 11.19], [1.24, 16.0, 11.14], [6.86, 11.5, 11.05], [5.48, 14.04, 11.19], [3.94, 16.15, 11.22], [9.27, 11.72, 11.15], [7.86, 13.81, 11.18], [-2.32, 14.4, 11.18], [2.9, 9.85, 11.09], [1.59, 11.89, 11.18], [0.04, 13.9, 11.13], [-1.13, 17.08, 11.05], [4.06, 3.59, 11.18]]}, "run_times": ["search for forms and paths on the learned potential PET-MAD, 10 runs (107 to 435 atoms): 3 to 1,351 s each on 8 vCPUs (AMD EPYC, Intel Xeon).", "search for forms and paths on the learned potential PET-MAD, 2 runs (434 to 436 atoms): 6,054 to 9,340 s each on 60 vCPUs (Intel Xeon).", "force constants on the learned potential PET-MAD, from which DFT's optimiser starts, 54 runs (434 to 436 atoms): 61 to 217 s each on 32 vCPUs (AMD EPYC, Intel Xeon).", "r²SCAN relaxations of forms, paths and saddles in the DFT code, 66 runs (434 to 436 atoms): 25 to 723 s each on one H100.", "search for forms and paths on the learned potential PET-MAD, 20 runs (434 to 436 atoms): 2 to 4,702 s each on 32 vCPUs (AMD EPYC, Intel Xeon).", "r²SCAN single point, with a search for lower electronic states, in the DFT code, 26 runs (107 to 436 atoms): 37 to 415 s each on one H100.", "PBEsol stresses of the perfect crystal, for its lattice, in the DFT code (1 atoms): 4 s on 16 vCPUs (AMD EPYC).", "PBEsol single point, with a search for lower electronic states, in the DFT code, 13 runs (107 to 436 atoms): 23 to 101 s each on one H100.", "RPBE stresses of the perfect crystal, for its lattice, in the DFT code (1 atoms): 5 s on 16 vCPUs (AMD EPYC).", "RPBE single point, with a search for lower electronic states, in the DFT code, 13 runs (107 to 436 atoms): 25 to 121 s each on one H100.", "r²SCAN relaxations of forms, paths and saddles in the DFT code, 7 runs (107 to 109 atoms): 217 to 659 s each on 8 vCPUs (AMD EPYC 9755, Intel Xeon).", "r²SCAN single point, with a search for lower electronic states, in the DFT code (108 atoms): 474 s on 16 vCPUs (AMD EPYC).", "PBEsol single point, with a search for lower electronic states, in the DFT code (108 atoms): 281 s on 16 vCPUs (AMD EPYC).", "RPBE single point, with a search for lower electronic states, in the DFT code (108 atoms): 298 s on 16 vCPUs (AMD EPYC)."]}